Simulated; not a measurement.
{"subject": "InP with Hg on 3.12% of the In sites (6.1×10²⁰ cm⁻³)", "series": ["Dopants on 3.12% of the In sites of InP (6.1×10²⁰ cm⁻³)", "Hg on In in InP"], "host": {"name": "InP", "space_group": "F-43m", "conventional_vectors_ang": {"a": [5.886, 0.0, 0.0], "b": [0.0, 5.886, 0.0], "c": [0.0, 0.0, 5.886]}, "about": "Its lattice was relaxed beforehand in our DFT code, with r²SCAN+rVV10.", "conduction_edge_at": "Γ", "valence_edge_at": "Γ"}, "cell": {"about": "One neutral dopant in a periodic cell with the undoped lattice, so the dopants form an ordered array, all of them substitutional, with no pairs, clusters or compensating defects. It doesn't show whether so much can be dissolved, or how much of it would be active in a real sample. In particular, one neutral dopant can't form a negative DX centre by taking another's electron.", "formula": "In31P32Hg", "nearest_dopants_apart_ang": 11.8, "vectors_ang": [[11.771, 0.0, 0.0], [0.0, 11.771, 0.0], [0.0, 0.0, 11.771]]}, "structure": {"method": "r²SCAN in VASP 6.6.1 (our patched build), on a k-mesh of 3×3×3, through Γ, with our own optimiser. PBEsol first relaxed 6 starts with no symmetry in a cell of 64 atoms: the dopant on its site, with its neighbours moved out or in, with a bond broken in either of two ways, and shaken. r²SCAN then relaxed the lowest few there, each with the symmetry that it nearly had, and the best once more with no symmetry and a bond stretched. A form with less symmetry is taken only if it's lower by about 0.03 eV. In r²SCAN, a dopant whose valence differs from the replaced atom's began with a moment, and unless one is given lost it, or was lower without it. A hybrid's own relaxation, which wasn't run, might trap a carrier that this leaves free.", "site": "In site, beside 4 P", "point_group": "-43m", "keeps_the_site's_symmetry": true, "dopant's_move_ang": 0.0, "bonds_ang": ["P 2.549", "P 2.549", "P 2.549", "P 2.549"], "the_replaced_atom's_bonds_ang": ["P 2.549", "P 2.549", "P 2.549", "P 2.549"], "atoms_near_the_dopant_ang": ["Hg 0.000 0.000 0.000", "P 1.471 1.471 1.471", "P 1.471 -1.472 -1.472", "P -1.472 1.471 -1.472", "P -1.472 -1.472 1.471", "In 0.016 -2.935 -2.935", "In -2.935 0.016 -2.935", "In -2.935 -2.935 0.016", "In 0.016 2.935 2.935", "In -0.016 2.935 -2.935", "In -0.016 -2.935 2.935", "In 2.935 0.016 2.935", "In 2.935 -0.016 -2.935", "In 2.935 2.935 0.016", "In 2.935 -2.935 -0.016", "In -2.935 -0.016 2.935", "In -2.935 2.935 -0.016"]}, "lattice_strain": {"method": "r²SCAN in VASP 6.6.1 (our patched build): the doped cell's stress, less the undoped cell's and corrected for the plane waves' cutoff and the forces left on its atoms, over the host's stiffness. This is the strain that would free the cell, to first order, averaged over the dopant's orientations. It includes the free carriers' own effect. The bands below are at the undoped lattice, and the gap's further change is the undoped host's under this strain, in r²SCAN.", "known_error": "Against measured lattices, for 17 dopants in Si, Ge, diamond, GaAs, GaSb and two oxides, the median error in the strain over the dopants' density was 0.25 Å³, or 9%, with every sign right, which passed our check. In those oxides, Nb's in SrTiO₃ was 1% too large, and Sn's in In₂O₃ 37% too small. It has no layered host.", "mean_linear_strain_percent": -0.028, "linear_strain_over_the_dopants'_density_ang3": -0.46, "gap's_further_change_eV": 0.005}, "bands": {"method": "Each method is a self-consistent run in VASP 6.6.1 (our patched build) on the structure above, with a Gaussian smearing of 0.08 eV and no spin–orbit coupling. Our own script unfolds its orbitals by projecting them on the host's Bloch states. A doped cell's band edge is where most of the weight of the host's edge state has gone, so the dopant's own states may lie in the gap beyond it. Where the dopant splits degenerate states, an edge or valley is the mean of those that fold onto one k-point of the cell. Changes are from the same cell with no dopant, and an edge's own shift is against the mean potential at the cores of the host's atoms beyond the dopant's neighbours. A share on an atom is that of the weight within all the atoms' spheres. Carriers count as free where over half of their orbital (or 35%, if that gives a whole number of them) lies on the host's few states nearest the edge, or nearly all on its nearest dozen, and the edge itself holds some. Two filled orbitals that share one such state evenly count as one. The plane waves reach 330 eV, with the PAW files Hg, In_d_GW and P_GW. The undoped host's Fermi surface for that many carriers comes from fine k-meshes of its primitive cell, in the same method, at 0 K, and gives the rigid bands' values. The unfolded band's shift and slope at 4 pairs of k-points then give the values with the dopant, and those with the same carriers in a uniform background in its place. Those points lie away from the array's Bragg planes, on HSE06's surface for the nearest of 0.5, 1, 2 or 3 carriers in the cell. An ordered array also slows an orbital just by mixing in the host's states that it folds nearby, as a random alloy wouldn't. So the slope is divided by that which the same mixture of up to 14 of the nearest would have in the rigid bands. The Fermi level and the edges keep the array's repulsion between those states, except among nearly level ones, whose mean is taken. The optical mass is ne²/ε₀ωp², with ωp unscreened, so a measured plasma edge lies lower by about √ε∞. It has no enhancement by phonons. None of these functionals has the carriers' dynamical screening, which narrows a real doped crystal's gap, and only the hybrid has part of their exchange. The absorption edge is the lowest vertical transition that the carriers don't block, whether or not it's allowed, with no excitons or band tails. The band that holds no carriers is taken to shift as its edge does. The array folds host states near the valence edge onto each other, and the dopant's self-consistent potential mixes them. The scattering potential is the root-mean-square matrix element between those that first become nearly level, about 0.23 eV from the edge and 0.53 Å⁻¹ apart, times the cell's volume. Where a second band is nearly level at the same wavevector, the mean includes the element with it too, which may be zero by symmetry. In the Born approximation the rate of scattering between them goes as its square. It isn't a mobility, and says nothing of scattering between other states. It's left out where the dopant mixes them strongly with further levels.", "known_error": "The masses missed our check against measured plasma energies: for 10 pairs of host and dopant, HSE06's median error was 32%, and the meta-GGAs' 19 to 34%. In HSE06, Mo in In₂O₃ got no mass, and counts as a miss. P in Ge was within 1%, Sn in In₂O₃ about 10% too light, C in GaAs 45% too heavy, and Nb in SrTiO₃ 65% too light. Two labs' masses for Al in ZnO themselves differ by a factor of 1.8. The rise of the absorption edge, or of the Fermi level over the valence edge, missed our check: for 10 donors in oxides and GaN, HSE06's was always above the measured one, by a median of 0.24 eV, or 82%, and the meta-GGAs' by 0.23 to 0.29 eV. It had the right order in 39 of the 41 pairs of one lab's samples that differ by over 0.05 eV. The gap's narrowing by carriers missed our check: for Si in β-Ga₂O₃ and Zn in GaAs, HSE06 gave only about 12% of that inferred from measurements, and the meta-GGAs about 5%. In our tests on F in ZnO and Al in Si, a cutoff of 620 eV with finer grids moved the meta-GGAs' change of gap, Fermi level and mass by at most 1%. For Al in 54 atoms of Si, a finer k-mesh moved HSE06's by 3%, 1% and under 1%. The array's shape matters. For 147 dopants in two shapes of cell, scaled to one concentration, r²SCAN's change of gap differed by a median of 0.012 eV (28% of it), and for one in ten by over 0.04 eV, or more than its own size. Between two shapes of cell, for 120 donors and acceptors in r²SCAN, the dopant's effect on the Fermi level differed by a median of 0.006 eV (2% of its depth), and for one in ten by over 0.04 eV (9%). Its effect on the mass differed by under 4% of the mass for nine in ten. ", "HSE06, a screened hybrid": {"k_mesh": "2×2×2, shifted off Γ", "spin": "It was run without spin.", "outcome": "Each dopant gives 1 free hole to the host's valence band, or 6.1×10²⁰ cm⁻³.", "undoped_gap_eV": 1.393, "gap_change_eV": -0.098, "conduction_edge": {"shift_eV": 0.035, "weight_kept_percent": 100, "on_the_dopant_percent": 1.1}, "valence_edge": {"shift_eV": 0.133, "weight_kept_percent": 94, "on_the_dopant_percent": 3.6}, "free_holes": {"with_the_dopant": {"fermi_level_below_the_valence_edge_eV": 0.173, "fermi_level_below_the_conduction_edge_eV": 1.468, "absorption_edge's_rise_eV": 0.219, "optical_mass_in_electron_masses": 0.486, "unscreened_plasma_energy_eV": 1.32}, "undoped_in_a_uniform_background": {"gap_change_eV": -0.007, "fermi_level_below_the_valence_edge_eV": 0.185, "absorption_edge's_rise_eV": 0.322, "optical_mass_in_electron_masses": 0.486, "unscreened_plasma_energy_eV": 1.32}, "undoped_with_rigid_bands": {"fermi_level_below_the_valence_edge_eV": 0.182, "absorption_edge's_rise_eV": 0.327, "optical_mass_in_electron_masses": 0.487, "unscreened_plasma_energy_eV": 1.32, "states_at_the_fermi_level_per_eV_cm3": 5.1e+21}}, "band_at_the_fermi_surface": {"slope_over_the_undoped_band's": 1.0, "at_each_pair_of_k_points": [1.02, 1.0, 1.0, 1.0], "with_only_the_seven_nearest_put_down_to_the_array": 0.97, "with_the_array's_own_slowing": 0.92, "weight_kept_percent": 87, "on_the_dopant_percent": 4.5, "mostly_in_its_shell": "d", "on_the_replaced_atom_when_undoped_percent": 0.8}, "scattering_potential_for_holes_eV_ang3": 83.0}, "r²SCAN, a meta-GGA": {"k_mesh": "6×6×6, shifted off Γ", "spin": "It was started with a moment, and lost it.", "outcome": "Each dopant gives 1 free hole to the host's valence band, or 6.1×10²⁰ cm⁻³.", "gap_change_eV": -0.081, "conduction_edge": {"shift_eV": 0.034, "weight_kept_percent": 100, "on_the_dopant_percent": 1.0}, "valence_edge": {"shift_eV": 0.116, "weight_kept_percent": 93, "on_the_dopant_percent": 3.9}, "free_holes": {"with_the_dopant": {"fermi_level_below_the_valence_edge_eV": 0.163, "fermi_level_below_the_conduction_edge_eV": 1.158, "absorption_edge's_rise_eV": 0.223, "optical_mass_in_electron_masses": 0.506, "unscreened_plasma_energy_eV": 1.29}, "undoped_in_a_uniform_background": {"gap_change_eV": 0.012, "fermi_level_below_the_valence_edge_eV": 0.175, "absorption_edge's_rise_eV": 0.328, "optical_mass_in_electron_masses": 0.505, "unscreened_plasma_energy_eV": 1.29}, "undoped_with_rigid_bands": {"fermi_level_below_the_valence_edge_eV": 0.175, "absorption_edge's_rise_eV": 0.316, "optical_mass_in_electron_masses": 0.502, "unscreened_plasma_energy_eV": 1.3, "states_at_the_fermi_level_per_eV_cm3": 5.3e+21}, "rigid_bands'_change_with_spin_orbit_coupling": {"fermi_level's_depth_eV": 0.028, "optical_mass_percent": 8}}, "band_at_the_fermi_surface": {"slope_over_the_undoped_band's": 0.99, "at_each_pair_of_k_points": [1.01, 0.99, 0.99, 0.99], "with_only_the_seven_nearest_put_down_to_the_array": 0.96, "with_the_array's_own_slowing": 0.9, "weight_kept_percent": 86, "on_the_dopant_percent": 5.0, "mostly_in_its_shell": "d", "on_the_replaced_atom_when_undoped_percent": 0.8}, "scattering_potential_for_holes_eV_ang3": 80.0}, "TASK, a meta-GGA made for band gaps": {"k_mesh": "6×6×6, shifted off Γ", "spin": "It was started with a moment, and lost it.", "outcome": "Each dopant gives 1 free hole to the host's valence band, or 6.1×10²⁰ cm⁻³.", "gap_change_eV": -0.096, "conduction_edge": {"shift_eV": 0.032, "weight_kept_percent": 100, "on_the_dopant_percent": 1.3}, "valence_edge": {"shift_eV": 0.128, "weight_kept_percent": 93, "on_the_dopant_percent": 4.2}, "free_holes": {"with_the_dopant": {"fermi_level_below_the_valence_edge_eV": 0.168, "fermi_level_below_the_conduction_edge_eV": 1.887, "absorption_edge's_rise_eV": 0.204, "optical_mass_in_electron_masses": 0.494, "unscreened_plasma_energy_eV": 1.31}, "undoped_in_a_uniform_background": {"gap_change_eV": 0.015, "fermi_level_below_the_valence_edge_eV": 0.182, "absorption_edge's_rise_eV": 0.328, "optical_mass_in_electron_masses": 0.491, "unscreened_plasma_energy_eV": 1.31}, "undoped_with_rigid_bands": {"fermi_level_below_the_valence_edge_eV": 0.183, "absorption_edge's_rise_eV": 0.315, "optical_mass_in_electron_masses": 0.489, "unscreened_plasma_energy_eV": 1.32, "states_at_the_fermi_level_per_eV_cm3": 5.1e+21}}, "band_at_the_fermi_surface": {"slope_over_the_undoped_band's": 0.99, "at_each_pair_of_k_points": [1.0, 0.99, 0.99, 0.98], "with_only_the_seven_nearest_put_down_to_the_array": 0.95, "with_the_array's_own_slowing": 0.9, "weight_kept_percent": 85, "on_the_dopant_percent": 5.4, "mostly_in_its_shell": "d", "on_the_replaced_atom_when_undoped_percent": 0.8}, "scattering_potential_for_holes_eV_ang3": 88.0}, "LAK, a meta-GGA made for gaps and bonding": {"k_mesh": "6×6×6, shifted off Γ", "spin": "It was started with a moment, and lost it.", "outcome": "Each dopant gives 1 free hole to the host's valence band, or 6.1×10²⁰ cm⁻³.", "gap_change_eV": -0.099, "conduction_edge": {"shift_eV": 0.031, "weight_kept_percent": 100, "on_the_dopant_percent": 1.2}, "valence_edge": {"shift_eV": 0.13, "weight_kept_percent": 91, "on_the_dopant_percent": 4.7, "split_between": [{"shift_eV": -0.553, "weight_percent": 8}, {"shift_eV": 0.13, "weight_percent": 91}]}, "free_holes": {"with_the_dopant": {"fermi_level_below_the_valence_edge_eV": 0.149, "fermi_level_below_the_conduction_edge_eV": 1.649, "absorption_edge's_rise_eV": 0.177, "optical_mass_in_electron_masses": 0.55, "unscreened_plasma_energy_eV": 1.24}, "undoped_in_a_uniform_background": {"gap_change_eV": 0.009, "fermi_level_below_the_valence_edge_eV": 0.165, "absorption_edge's_rise_eV": 0.301, "optical_mass_in_electron_masses": 0.544, "unscreened_plasma_energy_eV": 1.25}, "undoped_with_rigid_bands": {"fermi_level_below_the_valence_edge_eV": 0.166, "absorption_edge's_rise_eV": 0.292, "optical_mass_in_electron_masses": 0.541, "unscreened_plasma_energy_eV": 1.25, "states_at_the_fermi_level_per_eV_cm3": 5.7e+21}}, "band_at_the_fermi_surface": {"slope_over_the_undoped_band's": 0.98, "at_each_pair_of_k_points": [1.0, 0.98, 0.98, 0.98], "with_only_the_seven_nearest_put_down_to_the_array": 0.94, "with_the_array's_own_slowing": 0.87, "weight_kept_percent": 82, "on_the_dopant_percent": 6.0, "mostly_in_its_shell": "d", "on_the_replaced_atom_when_undoped_percent": 0.8}, "scattering_potential_for_holes_eV_ang3": 90.0}, "agreement": "The methods agree on the number of free carriers. At the undoped lattice the gap narrows in HSE06, r²SCAN, TASK and LAK. Against the rigid bands', the optical mass changes by no more than 8% in HSE06, r²SCAN, TASK and LAK."}, "run_times": ["PBEsol relaxation of a doped cell in VASP, 6 runs (64 atoms): 148 to 298 s each on 8 vCPUs (AMD EPYC, Intel Xeon).", "r²SCAN relaxation of a doped cell in VASP, 3 runs (64 atoms): 367 to 3,410 s each on 32 vCPUs (AMD EPYC, Intel Xeon).", "r²SCAN bands of the doped cell in VASP, 2 runs (64 atoms): 979 to 2,040 s each on 32 vCPUs (AMD EPYC).", "r²SCAN stress of the doped cell in VASP (64 atoms): 1,875 s on 32 vCPUs (Intel Xeon).", "r²SCAN stress of the undoped cell in VASP (64 atoms): 1,333 s on 32 vCPUs (AMD EPYC).", "r²SCAN bands of the undoped cell in VASP (64 atoms): 1,182 s on 32 vCPUs (AMD EPYC).", "r²SCAN bands of the undoped cell with carriers in a uniform background in VASP (64 atoms): 959 s on 32 vCPUs (AMD EPYC).", "TASK bands of the doped cell in VASP (64 atoms): 1,985 s on 32 vCPUs (AMD EPYC).", "TASK bands of the undoped cell in VASP (64 atoms): 981 s on 32 vCPUs (AMD EPYC).", "TASK bands of the undoped cell with carriers in a uniform background in VASP (64 atoms): 972 s on 32 vCPUs (AMD EPYC).", "LAK bands of the doped cell in VASP (64 atoms): 1,791 s on 32 vCPUs (AMD EPYC).", "LAK bands of the undoped cell in VASP (64 atoms): 1,336 s on 32 vCPUs (AMD EPYC).", "LAK bands of the undoped cell with carriers in a uniform background in VASP (64 atoms): 1,488 s on 32 vCPUs (AMD EPYC).", "HSE06 bands of the doped cell in VASP (64 atoms): 7,555 s on 32 vCPUs (AMD EPYC).", "HSE06 bands of the undoped cell in VASP (64 atoms): 5,515 s on 32 vCPUs (Intel Xeon).", "HSE06 bands of the undoped cell with carriers in a uniform background in VASP (64 atoms): 8,140 s on 32 vCPUs (AMD EPYC)."]}